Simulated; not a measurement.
{"formula": "PbNb2O6", "space_group": "R3m", "property": "spin–orbit splittings at the band edges", "method": {"name": "r²SCAN with spin–orbit coupling", "program": "dft", "known_error": "In our tests on 11 semiconductors with no atom heavier than tellurium, r²SCAN's split-off energies were typically 5% under the measured ones (in Carrier and Wei, arXiv:cond-mat/0403409), while its gaps are usually too narrow, and its spin splittings have had only one test against measurement (Sakano et al., arXiv:1205.3005)."}, "notes": ["The bands, and so the gap, were made self-consistent with spin–orbit coupling, with no atom moved.", "Coordinates of k are in the reciprocal axes of the conventional cell.", "The remaining notes are on the crystal's structure and ground state.", "A real form can lie above another if it is made at high pressure or temperature. DFT can also misrank two forms, as r²SCAN puts rutile above anatase, and hcp Co above bcc.", "In a wide-gap oxide of Ti, V, Nb, Ta, Mo or W, the gap in r²SCAN is typically 0 to 15% below the measured edge of absorption, by our tests."], "caution": "The crystal's structure or ground state is in some doubt; see the notes after the results.", "structure": {"cell": {"a": 10.557, "c": 11.554}, "sites": [["Pb", "3a", 0, 0, 0], ["Pb", "3a", 0, 0, 0.3016], ["Pb", "3a", 0, 0, 0.6436], ["Nb", "18c", 0.0184, 0.3382, 0.1486], ["O", "9b", 0.0938, 0.9062, 0.1373], ["O", "9b", 0.1528, 0.8472, 0.8], ["O", "9b", 0.1814, 0.8186, 0.528], ["O", "9b", 0.2354, 0.7646, 0.187], ["O", "18c", 0.001, 0.2816, 0.3286]], "relaxed_in": "r²SCAN", "starting_structure": "a calculated one from the Materials Project"}, "values": {"r²SCAN_gap_without_the_coupling_eV": 3.12, "r²SCAN_gap_with_the_coupling_eV": 3.07, "valence_top_at": "near k = (0.04, 0.25, 0.42)", "conduction_bottom_at": "near k = (0.33, 0.33, 0)", "valence_spin_splitting_meV": 0, "conduction_spin_splitting_meV": 52}, "ground_state": {"method": "r²SCAN", "program": "dft", "energy_above_hull_meV_per_atom": 7, "magnetic_order": "none"}, "notes_on_the_results": {"notes": ["Without the coupling, neither edge is a threefold level that lies clear of the other bands, so no split-off energy is given.", "Spins at the valence edge: the band's two branches lie within 1 meV of each other. The edge is a valley away from the k-points at which time reversal makes them meet, so it has no linear coefficient.", "Spins at the conduction edge: the band's two branches lie 52 meV apart. The edge lies 0.198 Å⁻¹ from the zone-boundary point k = (0.5, 0.5, 0), where time reversal makes them meet, and 40 meV lower than the band there. The mean of the two branches is lower at the edge too, and without the coupling the edge already lies 0.20 Å⁻¹ from that point. So it has been moved by something besides the splitting, and no linear coefficient describes it. Close to that point the band's branches part by 2αk, with α of 0.24 eV Å along [1 1 0], 0.10 roughly along [3 −3 1], and next to nothing at right angles to both, which doesn't count as the edge's.", "The remaining notes are on the crystal's structure and ground state.", "The crystal lies 7 meV per atom above another structure of this formula, one built by analogy with a form of SnNb₂O₆, in space group C2/c."]}, "run_times": {"this_property": ["r²SCAN+SOC single point with band energies (27 atoms, 32 k-points, with a search for the band edges over many further k-points): 77 s on 16 vCPUs (AMD EPYC)."]}}